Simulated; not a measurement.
{"formula": "Ti5RuRh4", "space_group": "P4/mmm", "property": "Mössbauer parameters", "of": {"nucleus": "99Ru"}, "method": {"name": "r²SCAN", "program": "dft", "known_error": "In our tests its isomer shifts missed 11 measured ones by 0.06 mm/s on average, of a range of 1.9."}, "notes": ["The parameters are for atoms at rest. Velocities are for the γ ray of 89.4 keV. The coupling is eQVzz, for the excited level's tabulated quadrupole moment Q of +231 mb (Stone, IAEA, INDC(NDS)-0833, 2021).", "The isomer shift is against Ru metal, from the density at the nucleus by a straight line that is fitted to the measured shifts of 11 sites. Four of those are complex ions, which we calculated in salts of our own choice. We haven't compared this nucleus's calculated couplings with measured ones."], "caution": "Some of these results are doubtful; see the notes after them.", "values": {"sites": {"Ru": {"isomer_shift_mm_per_s": 0.0, "quadrupole_coupling_mm_per_s": -0.1, "Vzz_1e21_V_per_m2": -1.29, "asymmetry": 0, "Vzz_axis": "along c"}}}, "structure": {"cell": {"a": 3.125, "c": 15.018}, "sites": [["Ti", "1a", 0, 0, 0], ["Ti", "2g", 0, 0, 0.1993], ["Ti", "2g", 0, 0, 0.4007], ["Ru", "1d", 0.5, 0.5, 0.5], ["Rh", "2h", 0.5, 0.5, 0.0999], ["Rh", "2h", 0.5, 0.5, 0.2987]], "relaxed_in": "r²SCAN", "starting_structure": "a calculated one from the Alexandria database"}, "ground_state": {"method": "r²SCAN", "program": "dft", "energy_above_hull_meV_per_atom": 33, "magnetic_order": "none"}, "notes_on_the_results": {"notes": ["At Ru, a coarser mesh of k-points changes the quadrupole coupling by 0.01 mm/s.", "By Löwdin's projections, Ru's d orbitals hold 7.43 electrons, and dxy + dx²−y² − (dxz + dyz)/2 − dz² is −0.03, with z along the axis of Vzz. These counts move charge from anions to cations, so they compare only between sites with like neighbours, and to about 0.03 electron. A positive imbalance makes Vzz more positive, but uneven p orbitals, which aren't counted, often outweigh it."]}, "run_times": {"this_property": ["r²SCAN single point with electric field gradients (10 atoms, 2,704 k-points): 17 s on 16 vCPUs (AMD EPYC).", "r²SCAN single point with electric field gradients (10 atoms, 1,200 k-points): 40 s on 4 vCPUs (AMD EPYC).", "r²SCAN single point (10 atoms, 576 k-points): 29 s on 4 vCPUs (AMD EPYC).", "Together these used 9.1 vCPU-minutes."]}}